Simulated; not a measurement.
{"formula": "SiC", "space_group": "F-43m", "property": "a dopant's or impurity's charge states, levels and formation energy", "of": {"defect": "Y on Si's site"}, "series": ["Guests on Si's site in SiC (F-43m)", "Y on Si's site in different crystals"], "results": {"r²SCAN": {"method": {"name": "r²SCAN supercell at one k-point, searched from several starting structures in PBEsol, corrected for its size, and set against HSE06's band edges, with the energies of the states that are stable or nearly so from a larger supercell of 144 atoms", "program": "VASP 6.6.1 for the supercells and the alignment of the band edges, and our DFT code for the host's permittivities, gap in HSE06 and competing phases, with our own scripts for the search, the relaxations and the size correction", "known_error": "As it's run here, 23 levels of single acceptors were 0.20 eV from measured ones on average, or 48% of their mean depth, and mostly too deep. It gave no value for 1 more, which may be the harder ones. The tests of the method as it's run here weren't blind: the calculation, and our rules for which values count, were refined after results on those cases had been seen, though nothing was fitted to them. With earlier builds and no larger supercell, a blind test missed our pass mark on 15 acceptors, whose depths were 0.20 eV from measured ones on average (75% of the mean depth), and mostly too large. Formation energies were checked only for 8 interstitial 3d metals in Si, and were 0.43 eV (16%) from measured ones on average, and mostly too low.", "formation_energies": "They are VASP's, all raised by 0.01 eV, which is our DFT code's difference from it on single points at a charge of 0, each with its own elements. That is because VASP's PAW files here are lighter."}, "values": {"host_band_gap_in_HSE06_eV": 2.23, "stable_charges": [1, 0, -1], "further_charges_may_be_stable": true, "transition_levels": [{"charges": "+1/0", "above_valence_band_eV": null, "below_conduction_band_eV": null}, {"charges": "0/-1", "above_valence_band_eV": 1.14, "below_conduction_band_eV": 1.09}], "formation_energy_with_fermi_level_at_valence_band_top_eV": {"+1": null, "0": 5.11, "-1": 6.24}, "formation_energy_with_fermi_level_in_mid_gap_eV": 5.11, "growth_for_these_energies": {"favours_the_defect": "most", "chemical_potentials_from_elements_at_0_K_eV": {"Y": -1.23, "Si": -0.58}, "in_equilibrium_with": ["solid Y₄C₇ from the Materials Project", "solid Y₃Si₂C₂ from our own calculations"]}, "unpaired_electrons": {"+1": 2, "0": 1, "-1": 0}, "capture_of_a_carrier": {"charge_before": -1, "captures": "hole", "zero_phonon_line_eV": 1.14, "relaxation_energy_eV": 0.37, "mean_phonon_energy_meV": null, "huang_rhys_factor": null, "classical_barrier_to_nonradiative_capture_eV": 0.4, "emission_peak_if_radiative_eV": 0.77, "emission_width_at_300_K_eV": null}}, "bader_charges": {"method": "Bader's partition of r²SCAN's density in our DFT code, on VASP's structures and spins, in units of e. They are usually much smaller than formal charges.", "by_the_cell's_charge": {"+1": {"guest": 1.83, "atom_that_it_replaces": 2.89, "nearest_neighbours": [{"element": "C", "count": 4, "mean_charge": -2.55, "in_the_perfect_crystal": -2.89}]}, "0": {"guest": 1.8, "atom_that_it_replaces": 2.89, "nearest_neighbours": [{"element": "C", "count": 4, "mean_charge": -2.67, "in_the_perfect_crystal": -2.89}]}, "−1": {"guest": 1.78, "atom_that_it_replaces": 2.89, "nearest_neighbours": [{"element": "C", "count": 4, "mean_charge": -2.8, "in_the_perfect_crystal": -2.89}]}}}, "second_code": {"method": "Our DFT code repeated the stable states in r²SCAN as single points on VASP's structures and spins, with its own PAW files and its own energies of the elements. It then searched each for a lower electronic state, with the spin free and the atoms held. The structures, the band edges, any change in a larger supercell and any hydrogen-like estimate are taken from the first calculation, so those aren't checked.", "levels_above_valence_band": {"(0/−1)": {"VASP_eV": 1.14, "dft_eV": 1.12, "difference_as_percent_of_the_gap": -0.8}}, "formation_energy_from_the_elements_in_mid_gap": {"VASP_eV": 4.45, "dft_eV": 4.46, "difference_as_percent": 0.1}, "search_by_charge": {"+1": "It found no state more than 0.05 eV lower.", "0": "It found no state more than 0.05 eV lower.", "−1": "It found no state more than 0.05 eV lower."}}, "g0w0": {"method": "Our DFT code ran G₀W₀ from r²SCAN, without spin–orbit coupling, on the host's own cell, with a k-mesh of 6×6×6, and on the defect's closed shells, with the supercell's 72 sites and one k-point. A closed shell's quasiparticle gives the level with the atoms held, and our own code corrects that for the cell's size, taking its charge as a point. VASP's energy of the relaxation that follows is added where an electron leaves, and subtracted where one arrives. A level that takes several electrons at once is the mean of its steps. These levels weren't converged in the cell's size or checked against measurements, and a d or f level can depend strongly on the functional from which G₀W₀ starts.", "host's_gap_eV": 2.59, "levels": {"(0/−1)": {"r²SCAN's_level_as_percent_of_HSE06's_gap": 51, "G₀W₀'s_level_above_its_valence_band_eV": 1.12, "as_percent_of_its_gap": 43, "steps": [{"from_charge": -1, "to_charge": 0, "G₀W₀'s_level_with_the_atoms_held_eV": 0.79, "r²SCAN's_relaxation_energy_eV": 0.37, "change_in_a_larger_supercell_eV": -0.04}]}}}}, "HSE06": {"method": {"name": "HSE06 supercell at one k-point, with the atoms relaxed from where r²SCAN left them after a search in PBEsol, and corrected for its size, with r²SCAN's changes of energy in a larger supercell of 144 atoms", "program": "Our DFT code, after the semilocal runs in VASP 6.6.1, with our own scripts for the search, the relaxations and the size correction", "known_error": "As it's run here, 22 levels of single acceptors were 0.12 eV from measured ones on average, or 29% of their mean depth. It gave no value for 2 more, which may be the harder ones. The tests of the method as it's run here weren't blind: the calculation, and our rules for which values count, were refined after results on those cases had been seen, though nothing was fitted to them."}, "values": {"host_band_gap_eV": 2.23, "stable_charges": [1, 0, -1], "transition_levels": [{"charges": "+1/0", "above_valence_band_eV": 0.38, "below_conduction_band_eV": 1.85}, {"charges": "0/-1", "above_valence_band_eV": 0.93, "below_conduction_band_eV": 1.3}]}}, "DD-RSH-CAM": {"method": {"name": "DD-RSH-CAM supercell at one k-point, with the atoms relaxed from where r²SCAN left them after a search in PBEsol, and corrected for its size, with r²SCAN's changes of energy in a larger supercell of 144 atoms", "program": "Our DFT code, after the semilocal runs in VASP 6.6.1, with our own scripts for the search, the relaxations and the size correction", "known_error": "As it's run here, 20 levels of single acceptors were 0.53 eV from measured ones on average, or 122% of their mean depth, and mostly too deep. We count that as a miss. It gave no value for 4 more, which may be the harder ones. The tests of the method as it's run here weren't blind: the calculation, and our rules for which values count, were refined after results on those cases had been seen, though nothing was fitted to them."}, "values": {"host_band_gap_eV": 2.44, "stable_charges": [1, 0, -1], "transition_levels": [{"charges": "+1/0", "above_valence_band_eV": 0.57, "below_conduction_band_eV": 1.88}, {"charges": "0/-1", "above_valence_band_eV": 1.11, "below_conduction_band_eV": 1.33}]}}}, "formation_energy_from_the_elements_in_mid_gap": {"about": "The guest comes from its element at 0 K, and any atom that it replaces returns to its own, so no compound limits their chemical potentials. The Fermi level is in the middle of HSE06's gap, and each method has its own lowest charge there. The elements have r²SCAN's structures and magnetic orders in each method, but for weak moments and moves worth under 0.05 eV, and any change that r²SCAN found in a larger supercell is added in each, except as the notes on HSE06 say. Unless it's noted otherwise, the r²SCAN and rev-vdW-DF2 values are VASP's, shifted by our DFT code's difference from it on single points in r²SCAN. The HSE06 value comes from the same code and supercells as its levels, with no dispersion forces. The rev-vdW-DF2 value comes from single points in VASP on r²SCAN's structures and spins, at each charge within 0.5 eV of the lowest in r²SCAN. HSE06's and rev-vdW-DF2's formation energies haven't been checked against measurements. The charge in mid-gap is 0 in r²SCAN, −1 in HSE06, −1 in rev-vdW-DF2. HSE06's value rests on elemental Y, and a hybrid is poorly suited to a metal with partly filled d bands.", "r²SCAN": {"program": "VASP, shifted towards our DFT code", "charge": 0, "energy_eV": 4.46}, "HSE06": {"program": "our DFT code", "charge": -1, "energy_eV": 4.48, "by_charge_with_fermi_level_at_valence_band_top_eV": {"+1": 4.28, "0": 4.66, "−1": 5.59}}, "rev-vdW-DF2": {"program": "VASP, shifted towards our DFT code", "charge": -1, "energy_eV": 4.44}, "agreement": {"on_the_sign": "they agree", "spread_eV": 0.04, "spread_as_percent_of_the_mean_size": 1}}, "explaining_quantities": {"about": "These are for the first supercell, and the charges that came out stable, except those whose energy is only an estimate. Each functional relaxes from the last one's structure, and stops once it's predicted to gain under 8 meV more (16 in r²SCAN, after its first step), so distances may be a few hundredths of an Å off its own minimum, or still the last one's. One k-point can split bonds that should be equal, by as much as 6% for a soft centre in a narrow gap, and so a splitting of that size doesn't show a real distortion. A guest's move off its site may be false too. Orbitals are Kohn–Sham ones at the supercell's one k-point, which misses the band edges, and count from that functional's own valence-band top with no correction for the cell's charge, so they aren't transition levels. The nearest atoms needn't all be bonded.", "host_band_edges_on_r²SCAN's_structure_with_the_mean_potentials_aligned": {"r²SCAN": {"valence_band_top_eV": 0.0, "conduction_band_bottom_eV": 1.72}, "HSE06": {"valence_band_top_eV": -0.49, "conduction_band_bottom_eV": 1.74}}, "host_static_permittivity_in_r²SCAN_principal_values": [9.9, 9.9, 9.9], "r²SCAN": {"moments_and_shares": "within VASP's atomic spheres", "nearest_atoms_of_the_replaced_atom_Å": {"C": [1.89, 1.89, 1.89, 1.89]}, "by_charge": {"+1": {"is_settled": false, "no_atom_moved_in_this_functional": true, "nearest_atoms_Å": {"C": [2.21, 2.22, 2.24, 2.25]}, "guest_off_its_site_Å": 0.19, "largest_move_of_a_host_atom_Å": 0.45, "the_cell's_moment_μB": 2, "moment_on_the_guest_μB": 0.38, "highest_filled_orbital": {"eV": -0.08, "percent_on_the_guest": 22}, "lowest_empty_orbital": {"eV": 0.56, "percent_on_the_guest": 31}}, "0": {"nearest_atoms_Å": {"C": [2.19, 2.21, 2.21, 2.25]}, "guest_off_its_site_Å": 0.16, "largest_move_of_a_host_atom_Å": 0.52, "the_cell's_moment_μB": 1, "moment_on_the_guest_μB": 0.19, "highest_filled_orbital": {"eV": 0.06, "percent_on_the_guest": 28}, "lowest_empty_orbital": {"eV": 0.91, "percent_on_the_guest": 33}}, "-1": {"nearest_atoms_Å": {"C": [2.21, 2.21, 2.21, 2.21]}, "guest_off_its_site_Å": 0.02, "largest_move_of_a_host_atom_Å": 0.34, "the_cell's_moment_μB": 0, "highest_filled_orbital": {"eV": 0.3, "percent_on_the_guest": 30}, "lowest_empty_orbital": {"eV": 2.52, "percent_on_the_guest": 12}}}}, "HSE06": {"moments_and_shares": "Hirshfeld's and Voronoi's, in our DFT code", "nearest_atoms_of_the_replaced_atom_Å": {"C": [1.89, 1.89, 1.89, 1.89]}, "by_charge": {"+1": {"nearest_atoms_Å": {"C": [2.21, 2.22, 2.24, 2.25]}, "guest_off_its_site_Å": 0.19, "largest_move_of_a_host_atom_Å": 0.45, "the_cell's_moment_μB": 2, "moment_on_the_guest_μB": 0.26, "highest_filled_orbital": {"eV": -0.1, "percent_on_the_guest": 7}, "lowest_empty_orbital": {"eV": 1.08, "percent_on_the_guest": 12}}, "0": {"nearest_atoms_Å": {"C": [2.2, 2.2, 2.2, 2.25]}, "guest_off_its_site_Å": 0.17, "largest_move_of_a_host_atom_Å": 0.53, "the_cell's_moment_μB": 1, "moment_on_the_guest_μB": 0.13, "highest_filled_orbital": {"eV": 0.03, "percent_on_the_guest": 9}, "lowest_empty_orbital": {"eV": 1.52, "percent_on_the_guest": 11}}, "-1": {"nearest_atoms_Å": {"C": [2.2, 2.2, 2.2, 2.2]}, "guest_off_its_site_Å": 0.01, "largest_move_of_a_host_atom_Å": 0.33, "the_cell's_moment_μB": 0, "highest_filled_orbital": {"eV": 0.26, "percent_on_the_guest": 10}, "lowest_empty_orbital": {"eV": 3.04, "percent_on_the_guest": 2}}}}, "DD-RSH-CAM": {"moments_and_shares": "Hirshfeld's and Voronoi's, in our DFT code", "nearest_atoms_of_the_replaced_atom_Å": {"C": [1.89, 1.89, 1.89, 1.89]}, "by_charge": {"+1": {"nearest_atoms_Å": {"C": [2.21, 2.22, 2.24, 2.24]}, "guest_off_its_site_Å": 0.19, "largest_move_of_a_host_atom_Å": 0.45, "the_cell's_moment_μB": 2, "moment_on_the_guest_μB": 0.27, "highest_filled_orbital": {"eV": -0.11, "percent_on_the_guest": 7}, "lowest_empty_orbital": {"eV": 1.41, "percent_on_the_guest": 12}}, "0": {"nearest_atoms_Å": {"C": [2.2, 2.2, 2.2, 2.24]}, "guest_off_its_site_Å": 0.17, "largest_move_of_a_host_atom_Å": 0.53, "the_cell's_moment_μB": 1, "moment_on_the_guest_μB": 0.13, "highest_filled_orbital": {"eV": 0.02, "percent_on_the_guest": 9}, "lowest_empty_orbital": {"eV": 1.87, "percent_on_the_guest": 12}}, "-1": {"nearest_atoms_Å": {"C": [2.2, 2.2, 2.2, 2.2]}, "guest_off_its_site_Å": 0.01, "largest_move_of_a_host_atom_Å": 0.33, "the_cell's_moment_μB": 0, "highest_filled_orbital": {"eV": 0.26, "percent_on_the_guest": 10}, "lowest_empty_orbital": {"eV": 3.28, "percent_on_the_guest": 2}}}}}, "structure": {"host": {"relaxed_in": "r²SCAN", "relaxed_by": "our DFT code", "cell": {"a": 4.357}, "sites": [["Si", "4a", 0, 0, 0], ["C", "4c", 0.25, 0.25, 0.25]], "starting_structure": "a measured one from the Crystallography Open Database"}, "defect_in_r²SCAN": {"supercell_vectors_Å": [[0.0, -4.357, 8.713], [8.713, 0.0, 4.357], [-4.357, 8.713, 0.0]], "the_16_nearest_atoms_from_the_guest_by_charge_Å": {"+1, not settled": [["C", -1.42, 1.2, -1.19], ["C", -1.37, -1.23, 1.24], ["C", 1.17, -1.39, -1.3], ["C", 1.17, 1.31, 1.4], ["Si", 2.07, -0.02, -2.23], ["Si", 2.08, 2.22, 0.03], ["Si", -0.21, 2.18, -2.18], ["Si", 2.07, -2.3, 0.06], ["Si", 2.08, -0.05, 2.3], ["Si", -0.2, -2.23, 2.25], ["Si", -0.21, -2.28, -2.2], ["Si", -0.2, 2.22, 2.29], ["Si", -2.4, -0.01, -2.16], ["Si", -2.39, 2.18, 0.03], ["Si", -2.38, -2.21, 0.07], ["Si", -2.37, -0.05, 2.23]], "0": [["C", 1.34, 1.12, 1.33], ["C", -1.14, -1.35, 1.32], ["C", 1.32, -1.36, -1.15], ["C", -1.31, 1.27, -1.31], ["Si", -2.18, 2.15, 0.09], ["Si", 0.09, 2.14, -2.19], ["Si", -2.18, -0.13, -2.18], ["Si", 2.3, 2.09, 0.11], ["Si", 0.12, 2.1, 2.29], ["Si", -2.11, -0.14, 2.29], ["Si", 2.29, -0.15, -2.13], ["Si", 0.1, -2.32, -2.12], ["Si", -2.12, -2.32, 0.11], ["Si", 2.3, -0.1, 2.29], ["Si", 0.07, -2.32, 2.28], ["Si", 2.28, -2.32, 0.06]], "-1": [["C", -1.26, -1.29, 1.28], ["C", -1.28, 1.27, -1.28], ["C", 1.29, 1.26, 1.28], ["C", 1.28, -1.29, -1.26], ["Si", -2.2, -0.04, 2.22], ["Si", -2.21, 2.21, -0.03], ["Si", 0.05, 2.21, 2.21], ["Si", -0.02, 2.2, -2.22], ["Si", 2.22, 2.2, 0.03], ["Si", 2.21, -0.05, -2.21], ["Si", -2.22, 0.02, -2.21], ["Si", 0.04, -2.23, -2.2], ["Si", -2.21, -2.22, 0.05], ["Si", 2.23, 0.02, 2.22], ["Si", -0.02, -2.23, 2.22], ["Si", 2.22, -2.23, -0.02]]}}}, "notes": {"on all the methods": ["Charges from +1 to −1 were calculated, in a supercell of 72 atoms whose images lie 9.7 Å apart. There, at one mean-value k-point, away from Γ, VASP relaxed 30 defect structures with PBEsol, and then, with r²SCAN, the best at each charge that the defect held. A relaxation stops, often at its first step in the second functional, once it is predicted to gain under 4 meV more in the first or 8 meV in the second (16 after its first step), and that gain is counted. One that runs out of steps may have up to 50 meV left. The size correction (after Kumagai and Oba) uses a static permittivity of 9.9. Of the structures in PBEsol, 20 began from random distortions, at charges of +1, 0 and −1. Where PBEsol left other forms near the best there, the lowest few were relaxed in r²SCAN too. That stage found no clearly lower state that is counted.", "Only the nearest neighbours are listed, so longer bonds may be left out.", "Every value leaves out spin–orbit coupling, which in r²SCAN hardly changes the host's gap.", "The host was relaxed with its symmetry kept. On a coarser k-mesh that both codes took, VASP's gap with the supercell's PAW files differs from our DFT code's in HSE06 by +0.004 eV (+0.2%), and in DD-RSH-CAM by +0.025 eV (+1.0%).", "DD-RSH-CAM's share of exact exchange comes from the electronic permittivity in r²SCAN, and wasn't made self-consistent. Fitted to the screening in the random-phase approximation on r²SCAN's bands, its inverse range is 1.45 Å⁻¹.", "The search can still miss a lower structure. In 91 settled defects of a random sample, twelve further random starting structures at each charge that they held lowered the least energy at some Fermi level by over 0.1 eV in 11, in r²SCAN's first supercell. The median of those falls was 0.4 eV (17% of the gap), and the largest 1.9 eV. Counting unstable charges too, 27 of 424 states fell by over 0.1 eV. This record's values include no such further random structures.", "To scale any error here, 0.1 eV is 4.5% of this crystal's gap in HSE06. The tests and other runs of ours that the methods' notes cite mostly used earlier builds of the programs."], "on r²SCAN": ["Aligned by the mean electrostatic potential, HSE06's valence-band top lies 0.49 eV below r²SCAN's, and its conduction-band bottom 0.01 eV above r²SCAN's, whose gap is 1.72 eV with the supercell's settings. Unless it is said below, a deep level stays put while those edges move, so its depth changes by that edge's shift.", "With r²SCAN, VASP also relaxed the states that are stable or nearly so in a larger supercell, of 144 atoms whose images lie 12.7 Å apart, and corrected them likewise. That changed their energies by −0.08 eV at +1, +0.04 eV at 0, +0.06 eV at 0 with the hole trapped and +0.01 eV at −1. The results include those changes, while the structures and the relaxation that follows a capture are the first cell's. Any other charge takes the change of the nearest one that was repeated without a trapped carrier. Counting from the valence-band top, the first cell alone gave (+1/0) at 0.46 eV; (0/−1) at 1.17 eV. Not all of that is settled. A still larger cell might move (+1/0) by up to as much again, either way. For the charge +1 the larger cell seems to have fallen into a lower form. Relaxed again in r²SCAN from HSE06's structure, the first cell reaches a like one, 0.09 eV below its earlier state. So at that charge r²SCAN's structure, orbitals and any capture are that form's, as are any single points on it, while its energy is still the larger cell's.", "It isn't clear whether one of its orbitals shifts with a band edge from r²SCAN to HSE06, which leaves its donor level (between 1.64 and 2.13 eV below the conduction-band bottom) unsettled.", "At a charge of −1, it has 4 C at 2.21 Å, where Si had 4 C at 1.89 Å. At a charge of 0, with one unpaired electron and 70% of the atoms' spin on one C and one Y, it has 4 C at 2.19 to 2.25 Å, where Si had 4 C at 1.89 Å. At a charge of +1, with two unpaired electrons and 71% of the atoms' spin on one Y and two C, it has 4 C at 2.21 to 2.25 Å, where Si had 4 C at 1.89 Å.", "At a charge of −1 the defect can capture a hole from the valence-band top, which frees 1.14 eV. The atoms then move, by 1.7 amu^½ Å in mass-weighted distance, and give 0.37 eV to phonons, so the emission peaks at 0.77 eV. Of that relaxation, 0.10 eV is the correction for the cell's size, mostly for the ions' polarisation beyond it. The motion and its forces are only those within the cell. The two states' parabolas cross 0.40 eV up, which is the classical barrier to capture without light. Any error in HSE06's gap passes into these energies. With the atoms held, the captured hole's level lies near its band as the supercell's own run has that, which needn't be at the edge from which these energies count. So it may be mixed with that band's states, which would weaken the forces, and the phonons' energy, the Huang–Rhys factor and any emission's width aren't settled. In our tests of an earlier version of this method in GaN, emission peaks were 0.15 to 0.9 eV too low, or 4 to 26% of its gap.", "These numbers aren't settled, and are only for information. With the Fermi level at the valence-band top, the formation energy came out at 4.52 eV at a charge of +1. Counted from the valence-band top, the runs put the level (+1/0) at 0.58 eV.", "The supercell's shape and volume were held, and the strain around this Y reaches its images, so the formation energies may be too high or too low.", "Where Y has a partly filled d shell, its levels are less sure, since r²SCAN misplaces such a shell.", "The chemical potentials rest on energies at 0 K in r²SCAN, by our DFT code, of the elements, the host and any competing phases, each relaxed within its symmetry and searched for lower magnetic states in small cells. Those phases were picked from lists of known and predicted crystals by earlier calculations and learned potentials' estimates, so one may have been missed. Unmeasured cells that seem to be only the host with a little of the guest weren't counted.", "The potentials depend on a compound of which our lists have no measured structure. If it isn't really so stable, the defect would usually cost less."], "on HSE06": ["Our DFT code then relaxed the perfect cell and four of the defect's structures in HSE06, on the same lattice. The perfect cell's atoms hardly moved. The valence-band top is the perfect cell's highest level, moved by HSE06's step from its k-point to the true top, and the gap of 2.2 eV is HSE06's by our DFT code.", "At each structure's end our DFT code searched for a lower electronic state, with the net spin free. The atoms were held in that search, so it can miss a state that is lower only once they have moved. For the states that count it found none more than 0.03 eV lower.", "With r²SCAN, VASP also relaxed the states that are stable or nearly so in a larger supercell, of 144 atoms whose images lie 12.7 Å apart, and corrected them likewise. That changed their energies by −0.08 eV at +1, +0.04 eV at 0 and +0.01 eV at −1. HSE06 wasn't run in that cell, and its energies at those charges are given the same changes. A still larger cell might move a level by up to as much again, either way. Any other charge takes the change of the nearest one that was repeated without a trapped carrier. Where its own hole is spread and not trapped, that state takes the change of the one without it. An exception is a charge of +1, where HSE06's energy is changed by +0.01 eV instead. There the larger cell seems to have fallen into a lower form that HSE06's cell already has, and whose gain would otherwise count twice. Relaxed in r²SCAN from HSE06's structure, and corrected likewise, the first cell too ends below its earlier energy, by at least the part that is left out.", "As the Fermi level rises through the gap, the defect's charge goes from +1 to 0, then −1. (+1/0) lies 0.38 eV above the valence-band top and 1.85 eV below the conduction-band bottom. (0/−1) lies 0.93 eV above the valence-band top and 1.30 eV below the conduction-band bottom.", "Counting from the valence-band top, the study from r²SCAN's energies, in the same gap, has (+1/0) at 0.58 eV; (0/−1) at 1.14 eV. Not all of that study's levels are settled.", "At a charge of −1, it has 4 C at 2.20 Å, where Si had 4 C at 1.89 Å. At a charge of 0, with one unpaired electron and 48% of the atoms' spin on one C, it has 4 C at 2.20 to 2.25 Å, where Si had 4 C at 1.89 Å. At a charge of +1, with two unpaired electrons and 60% of the atoms' spin on two C and one Y, it has 4 C at 2.21 to 2.25 Å, where Si had 4 C at 1.89 Å.", "The defect's own relaxation in HSE06 gained 0.16 eV at +1, 0.01 eV at 0 and 0.00 eV at −1.", "At a charge of 0 the defect can capture an electron from the conduction-band bottom, which frees 1.30 eV. The atoms then move, by 1.8 amu^½ Å in mass-weighted distance, and give 0.57 eV to phonons, so the emission peaks at 0.73 eV. Of that relaxation, 0.11 eV is the correction for the cell's size, mostly for the ions' polarisation beyond it. The motion and its forces are only those within the cell. By the forces that set off that motion, the phonons' mean energy is 76 meV, and so the Huang–Rhys factor is 7.6. That makes the band 0.49 eV wide at half its height in the cold, and 0.52 eV at 300 K. The two states' parabolas cross 0.23 eV up, which is the classical barrier to capture without light. Any error in HSE06's gap passes into these energies. Stiff modes rule the phonons' mean energy, so the Huang–Rhys factor is a lower bound. This hybrid's light, as it's calculated here, wasn't checked against measurement.", "The search can miss holes that are trapped on separate anions, and the hybrid was given a further start for them only where its notes say so, on one choice of atoms. So a state with several holes may lie lower than any here, by some tenths of an eV or more, which would move or add levels on the valence band's side."], "on DD-RSH-CAM": ["Our DFT code then relaxed the perfect cell and four of the defect's structures in DD-RSH-CAM, on the same lattice. The perfect cell's atoms hardly moved. The valence-band top is the perfect cell's highest level, moved by DD-RSH-CAM's step from its k-point to the true top, and the gap of 2.4 eV is DD-RSH-CAM's by our DFT code. DD-RSH-CAM's share of exact exchange falls from 100% at short range to 15% at long range, which is the inverse of the crystal's electronic permittivity, and is half way between at 0.3 Å.", "At each structure's end our DFT code searched for a lower electronic state, with the net spin free. The atoms were held in that search, so it can miss a state that is lower only once they have moved. For the states that count it found none more than 0.03 eV lower.", "With r²SCAN, VASP also relaxed the states that are stable or nearly so in a larger supercell, of 144 atoms whose images lie 12.7 Å apart, and corrected them likewise. That changed their energies by −0.08 eV at +1, +0.04 eV at 0 and +0.01 eV at −1. DD-RSH-CAM wasn't run in that cell, and its energies at those charges are given the same changes. A still larger cell might move a level by up to as much again, either way. Any other charge takes the change of the nearest one that was repeated without a trapped carrier. Where its own hole is spread and not trapped, that state takes the change of the one without it. An exception is a charge of +1, where DD-RSH-CAM's energy is changed by 0.00 eV instead. There the larger cell seems to have fallen into a lower form that DD-RSH-CAM's cell already has, and whose gain would otherwise count twice. Relaxed in r²SCAN from DD-RSH-CAM's structure, and corrected likewise, the first cell too ends below its earlier energy, by at least the part that is left out.", "Counting from the valence-band top, the study from r²SCAN's energies, in HSE06's gap of 2.2 eV, has (+1/0) at 0.58 eV; (0/−1) at 1.14 eV. That puts (+1/0) 1.64 eV and (0/−1) 1.09 eV below HSE06's conduction-band bottom. Not all of that study's levels are settled.", "At a charge of −1, it has 4 C at 2.20 Å, where Si had 4 C at 1.89 Å. At a charge of 0, with one unpaired electron and 48% of the atoms' spin on one C, it has 4 C at 2.20 to 2.24 Å, where Si had 4 C at 1.89 Å. At a charge of +1, with two unpaired electrons and 61% of the atoms' spin on two C and one Y, it has 4 C at 2.21 to 2.24 Å, where Si had 4 C at 1.89 Å.", "The defect's own relaxation in DD-RSH-CAM gained 0.16 eV at +1, 0.01 eV at 0 and 0.00 eV at −1.", "The atoms then move, by 1.8 amu^½ Å in mass-weighted distance, and give 0.58 eV to phonons, so the emission peaks at 0.75 eV. Of that relaxation, 0.11 eV is the correction for the cell's size, mostly for the ions' polarisation beyond it. The motion and its forces are only those within the cell. By the forces that set off that motion, the phonons' mean energy is 75 meV, and so the Huang–Rhys factor is 7.7. That makes the band 0.49 eV wide at half its height in the cold, and 0.52 eV at 300 K. The two states' parabolas cross 0.25 eV up, which is the classical barrier to capture without light. Any error in DD-RSH-CAM's gap passes into these energies. Stiff modes rule the phonons' mean energy, so the Huang–Rhys factor is a lower bound. This hybrid's light, as it's calculated here, wasn't checked against measurement.", "The search can miss holes that are trapped on separate anions, and the hybrid was given a further start for them only where its notes say so, on one choice of atoms. So a state with several holes may lie lower than any here, by some tenths of an eV or more, which would move or add levels on the valence band's side."]}, "run_times": ["HSE06 single point, with a search for lower states, in our DFT code (72 atoms): 85 s on 8 vCPUs (AMD EPYC).", "HSE06 relaxation, with a search for lower states, in our DFT code (72 atoms): 34 s on 8 vCPUs (AMD EPYC).", "HSE06 band edges of the host in our DFT code (2 atoms): 5 s on 16 vCPUs (AMD EPYC).", "HSE06 relaxation, with a search for lower states, in our DFT code, 4 runs (72 atoms): 16 to 25 s each on one H200.", "DD-RSH-CAM single point, with a search for lower states, in our DFT code (72 atoms): 107 s on 8 vCPUs (AMD EPYC).", "DD-RSH-CAM relaxation, with a search for lower states, in our DFT code (72 atoms): 48 s on 8 vCPUs (AMD EPYC).", "DD-RSH-CAM band edges of the host in our DFT code (2 atoms): 7 s on 16 vCPUs (AMD EPYC).", "DD-RSH-CAM relaxation, with a search for lower states, in our DFT code, 4 runs (72 atoms): 17 to 46 s each on one H200.", "HSE06 single point, with a search for lower states, in our DFT code (72 atoms): 8 s on one H200.", "DD-RSH-CAM single point, with a search for lower states, in our DFT code (72 atoms): 11 s on one H200.", "HSE06 single point of a reference in our DFT code, 2 runs (2 atoms): 7 to 70 s each on 8 vCPUs (AMD EPYC, Intel Xeon).", "r²SCAN single point, with a search for lower states, in our DFT code, 4 runs (72 atoms): 36 to 162 s each on 8 vCPUs (AMD EPYC, Intel Xeon).", "r²SCAN single point of a reference in our DFT code, 2 runs (2 atoms): 2 to 26 s each on 8 vCPUs (AMD EPYC, Intel Xeon).", "G₀W₀ of the host in our DFT code (2 atoms): 5 s on 16 vCPUs (AMD EPYC).", "G₀W₀ of a doped supercell in our DFT code (72 atoms): 26 s on 16 vCPUs (Intel Xeon)."]}